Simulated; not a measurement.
{"formula": "Sc4Ta2Ga3C3", "space_group": "C2/c", "property": "relaxed structure and formation energy", "method": {"name": "r²SCAN", "program": "dft", "known_error": "On alloys and other crystals with few anions or none in our tests, it missed measured formation enthalpies by 0.05 eV per atom and volumes by 1.5% on average. Its competing phases and elements may have used any of our builds. Put on one zero, their energies agreed within 0.13 meV per atom in nine of ten, but about one magnetic run in fifty ended in another state."}, "notes": ["A learned potential took the relaxation's first steps, and DFT finished it. No distortion of lower symmetry was looked for, except any that an order of spins or orbitals brings, so the crystal may be unstable against one.", "The values with spin–orbit coupling rest on a further run, with no atom moved. All the others leave it out.", "The hull is built from a list of measured and predicted phases of these elements, in the same method. Most of those were relaxed by a learned potential and then loosely by DFT, which in a few left the potential's cell as it was.", "In our tests the cohesive energies of 22 transition metals missed by 0.4 eV per atom on average, and a compound carries its elements' errors in proportion.", "The states at the Fermi level are averaged over about 0.1 eV.", "A label such as Sc1 counts that element's sites, in the structure's order.", "Our list of phases has no other structure of this formula, so none was compared."], "structure": {"cell": {"a": 9.791, "b": 5.649, "c": 14.167, "beta": 103.82}, "sites": [["Sc", "8f", 0.1155, 0.0749, 0.0954], ["Sc", "8f", 0.2133, 0.0892, 0.4047], ["Ta", "8f", 0.0611, 0.4123, 0.922], ["Ga", "4e", 0, 0.8595, 0.25], ["Ga", "8f", 0.137, 0.4472, 0.2483], ["C", "4c", 0.25, 0.25, 0], ["C", "8f", 0.0788, 0.2635, 0.5]], "relaxed_in": "r²SCAN", "before_relaxation": {"source": "a calculated one from the Open Quantum Materials Database", "space_group": "C2/c", "cell": {"a": 9.787, "b": 5.656, "c": 14.303, "beta": 103.63}, "sites": [["Sc", "8f", 0.1151, 0.0751, 0.0941], ["Sc", "8f", 0.2139, 0.0884, 0.406], ["Ta", "8f", 0.061, 0.4128, 0.922], ["Ga", "4e", 0, 0.8626, 0.25], ["Ga", "8f", 0.1401, 0.4414, 0.2484], ["C", "4c", 0.25, 0.25, 0], ["C", "8f", 0.0792, 0.2625, 0.5]]}}, "values": {"formation_energy_eV_per_atom": -0.732, "energy_above_hull_meV_per_atom": 25, "cohesive_energy_eV_per_atom": 6.01, "band_gap_eV": 0.0, "states_at_fermi_level_per_eV_per_atom": 0.35, "unenhanced_sommerfeld_coefficient_mJ_per_K2_per_mol_of_atoms": 0.82, "density_g_per_cm3": 6.87, "volume_Å3_per_atom": 15.85, "magnetic_order": "none", "formation_energy_with_spin_orbit_eV_per_atom": -0.731, "band_gap_with_spin_orbit_eV": 0.0, "states_at_fermi_level_with_spin_orbit_per_eV_per_atom": 0.35, "dimensions_of_bonding": 3, "is_polar": false, "nearest_neighbours_Å": {"Ta–C": 2.12, "Sc–C": 2.31, "Ga–Ga": 2.69}, "neighbours": {"Sc1 and Sc2": "3 C at 2.31 to 2.32 Å, 3 Ga at 2.94 to 3.00 Å, 4 Ta at 3.05 to 3.36 Å and 5 Sc at 3.19 to 3.35 Å", "Ta": "3 C (2 at 2.12 and 1 at 2.13 Å), 3 Ga (2 at 2.82 and 1 at 2.85 Å), 1 Ta at 2.93 Å and 8 Sc at 3.05 to 3.36 Å", "Ga1 and Ga2": "2 Ga at 2.69 Å, 2 Ta at 2.82 to 2.85 Å and 4 Sc at 2.94 to 3.00 Å", "C1": "2 Ta at 2.12 Å and 4 Sc at 2.32 Å [CTa₂Sc₄ octahedron, angles 87 to 93°]", "C2": "2 Ta at 2.12 and 2.13 Å and 4 Sc (2 at 2.31 and 2 at 2.32 Å) [CTa₂Sc₄ octahedron, angles 87 to 98°]"}, "lowest_mixture_of_other_formulas": [{"formula": "ScGa", "space_group": "Cmcm", "share_of_atoms": 0.5, "formation_energy_eV_per_atom": -0.683, "structure_is_from": "the Materials Project"}, {"formula": "ScTa2C3", "space_group": "Immm", "share_of_atoms": 0.5, "formation_energy_eV_per_atom": -0.83, "structure_is_from": "Alexandria"}], "energy_above_that_mixture_meV_per_atom": 25}, "notes_on_the_results": {"notes": ["Through its 3 C, each Sc shares edges with 2 Sc and 1 Ta, and corners with 5 Sc (Sc–C–Sc 88 to 180°) and 4 Ta. Through its 3 C, Ta shares edges with 2 Sc and 1 Ta, and corners with 8 Sc and 1 Ta (Ta–C–Ta 180°). That count leaves out Ga.", "The formation energy is relative to hcp Sc (ferromagnetic in r²SCAN, unlike the real metal; the moments lower that metal by about 40 meV per Sc atom), bcc Ta, α-Ga and graphite.", "No lower state came from starting with parallel spins."]}, "run_times": {"relaxation_and_ground_state": ["The learned potential PET-MAD, first guess at the structure, which DFT may not use (24 atoms): 12 s on 4 vCPUs (Intel Xeon).", "r²SCAN single point (24 atoms, 24 k-points, spin-polarised): 33 s on 4 vCPUs (AMD EPYC).", "r²SCAN single point, 4 runs (24 atoms): from 10 s (100 k-points, light settings) to 29 s (243 k-points) on 16 vCPUs, summing to 76 s.", "r²SCAN relaxation (24 atoms, 120 k-points, 4 steps): 24 s on 16 vCPUs (AMD EPYC).", "r²SCAN single point with band energies (24 atoms, 120 k-points, bands at 164 k-points): 39 s on 16 vCPUs (AMD EPYC).", "r²SCAN single point with density of states (24 atoms, 50 k-points, 400-point k-mesh for the density of states): 19 s on 16 vCPUs (AMD EPYC).", "r²SCAN+SOC single point with density of states (24 atoms, 50 k-points, 400-point k-mesh for the density of states): 78 s on 16 vCPUs (AMD EPYC).", "Together these used 66 vCPU-minutes."]}}